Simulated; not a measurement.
{"formula": "AgAsS2", "space_group": "R-3", "property": "band gap", "method": {"name": "HSE06, without phonons or spin–orbit coupling, but for the values that name the coupling", "program": "dft", "known_error": "In our tests on 80 compounds of Cu or Ag, HSE06 missed the measured gap by 0.35 eV on average, and was usually too narrow."}, "notes": ["HSE06's band edges were sought on its k-mesh, at points where the ground state's bands lie at or near their edges, and where its own levels pointed to a narrower gap. So a place that symmetry doesn't fix is usually taken from those bands, and is only rough.", "Coordinates of k are in the reciprocal axes of the conventional cell."], "values": {"band_gap_eV": 2.34, "gap_type": "indirect", "valence_top_at": "near k = (0.87, −0.5, 0.07)", "conduction_bottom_at": "zone-boundary point k = (0.5, 0, 0.5)", "least_direct_gap_eV": 2.49, "least_direct_gap_at": "near k = (0.07, 0.53, 0.53)", "band_gap_with_spin_orbit_eV": 2.33}, "measured": ["Measured on AgAsS2 (phase not stated): band gap 1.95 eV.", "Measured on AgAsS2 (phase not stated): band gap 2.08 eV (295 K, indirect, polarization perpendicular to crystal axis, indirect absorption edge).", "Measured on AgAsS2 (phase not stated): smallest direct gap 2.14 eV (293 K, photoconductivity spectral maximum)."], "structure": {"cell": {"a": 13.924, "c": 9.473}, "sites": [["Ag", "18f", -0.0013, 0.4144, 0.1805], ["As", "18f", 0.0443, 0.8801, 0.7995], ["S", "18f", 0.0244, 0.5839, 0.329], ["S", "18f", 0.0424, 0.8811, 0.3161]], "relaxed_in": "r²SCAN", "starting_structure": "a measured one from the Crystallography Open Database"}, "ground_state": {"method": "r²SCAN", "program": "dft", "energy_above_hull_meV_per_atom": 0, "band_gap_eV": 1.71, "magnetic_order": "none"}, "notes_on_the_results": {"notes": ["The gap with spin–orbit coupling is HSE06's, less the 0.01 eV that the coupling takes from the gap in r²SCAN on this structure."]}, "run_times": {"this_property": ["HSE06 single point with band energies (24 atoms, 3×3×3 k-mesh, bands at 4 k-points): 43 s on 16 vCPUs (AMD EPYC).", "r²SCAN+SOC single point with band energies (24 atoms, 3×3×3 k-mesh, with a search for the band edges over many further k-points): 27 s on 16 vCPUs (AMD EPYC).", "Together these used 19 vCPU-minutes.", "Of these, the runs added for a study of the band edges with spin–orbit coupling (methods run: r²SCAN+SOC) used 7.2 vCPU-minutes.", "A calculation may also rest on runs that weren't added for it."]}}